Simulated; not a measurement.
{"formula": "Rb3MgBr5", "space_group": "I4/mcm", "property": "orbital make-up of the electronic states", "method": {"name": "r²SCAN+rVV10, with Löwdin's projections of the states", "program": "our DFT code", "known_error": "In our tests on 61 crystals, our DFT code and VASP agreed within 0.05 eV on a centre and 1 point on a share nine times in ten, but another choice of orbitals often changes a share by 10 to 60% of itself, and typically moves a centre by 0.1 eV, or by 0.3 for an early metal's d and 0.7 for a metal's p."}, "notes": ["Our DFT code projects the states on free atoms' orbitals, made orthogonal by Löwdin's method, and our own script averages over energy, so counts and shares are approximate.", "A shell's centre is the mean energy of the middle 80% of its filled states, over all its element's atoms, and its marks are the means around their 10% and 90% points. Its count includes its share of the bonds, so a formally empty shell has one too.", "Energies are from the valence-band top, and states are counted down to −17 eV. A shell may have gaps between its marks, so its centre is a mean and needn't be a level. Weight in a distant band can pull a mark far out, and the centre too.", "The shares of the highest filled and the lowest empty state are means over any states that are degenerate with them. Those within 0.3 eV can differ, since a flatter band nearby can outweigh that state.", "These states are calculated without spin–orbit coupling, which would split Br 4p and Rb 4p.", "The remaining notes are on the crystal's structure and ground state.", "The gap of a halide in r²SCAN+rVV10 is typically 25 to 35% too narrow, by our tests."], "caution": "Some of these results are doubtful; see the notes after them.", "values": {"filled_shells": {"Rb 4p": {"electrons_per_atom": 6.0, "centre_eV": -9.45, "lower_mark_eV": -9.6, "upper_mark_eV": -9.3}, "Br 4p": {"electrons_per_atom": 5.8, "centre_eV": -1.43, "lower_mark_eV": -2.6, "upper_mark_eV": -0.2}}, "shares_within_0.3_eV_of_the_valence_band_top_percent": {"Br 4p": 98, "the rest": 2}, "shares_within_0.3_eV_of_the_conduction_band_bottom_percent": {"Br 4p": 4, "the rest": 96}, "shares_of_the_highest_filled_state_percent": {"Br 4p": 99, "the rest": 1}, "shares_of_the_lowest_empty_state_percent": {"Br 4p": 2, "the rest": 98}}, "structure": {"cell": {"a": 9.033, "c": 15.218}, "sites": [["Rb", "4a", 0, 0, 0.25], ["Rb", "8h", 0.1553, 0.6553, 0], ["Mg", "4b", 0, 0.5, 0.25], ["Br", "4c", 0, 0, 0], ["Br", "16l", 0.1526, 0.6526, 0.3498]], "relaxed_in": "r²SCAN+rVV10", "starting_structure": "a calculated one from the Alexandria database"}, "ground_state": {"method": "r²SCAN+rVV10", "program": "our DFT code", "energy_above_hull_meV_per_atom": 10, "magnetic_order": "none"}, "notes_on_the_results": {"notes": ["The highest energy at which Rb 4p holds most of the states is −9.20 eV, and the next band begins 5.75 eV above that.", "The rest of the states lies in shells that aren't named, such as most elements' outer s, or in no orbital, as between the atoms. At the conduction-band bottom it is so large that the named shells are a poor description. Most metals' empty p shells aren't projected on, so their neighbours' counts and shares take in part of that weight."]}, "run_times": {"this_property": ["Our DFT code, r²SCAN+rVV10 single point with density of states (18 atoms, 4×4×4 k-mesh, 8×8×8 k-mesh for the density of states): 36 s on 16 vCPUs (AMD EPYC)."]}}